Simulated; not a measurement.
{"formula": "TlBr4", "space_group": "C2/m", "property": "spin–orbit splittings at the band edges", "method": {"name": "r²SCAN with spin–orbit coupling", "program": "dft", "known_error": "In our tests on 11 semiconductors with no atom heavier than tellurium, r²SCAN's split-off energies were typically 5% under the measured ones (in Carrier and Wei, arXiv:cond-mat/0403409), while its gaps are usually too narrow, and its spin splittings have had only one test against measurement (Sakano et al., arXiv:1205.3005)."}, "notes": ["The bands, and so the gap, were made self-consistent with spin–orbit coupling, with no atom moved.", "The crystal has an inversion, which with time reversal keeps every level twofold, so no band's spins are split.", "Coordinates of k are in the reciprocal axes of the conventional cell.", "The remaining notes are on the crystal's structure and ground state.", "The gap of a halide in r²SCAN+rVV10 is typically 25 to 35% too narrow, by our tests."], "caution": "The crystal's structure or ground state is in some doubt; see the notes after the results.", "values": {"r²SCAN_gap_without_the_coupling_eV": 1.57, "r²SCAN_gap_with_the_coupling_eV": 1.54, "valence_top_at": "near k = (0.33, 0, 0.28)", "conduction_bottom_at": "zone-boundary point k = (0, 1, 0.5)", "valence_spin_splitting_meV": 0, "valence_spin_splitting_coefficient_α_eV_Å": 0, "conduction_spin_splitting_meV": 0, "conduction_spin_splitting_coefficient_α_eV_Å": 0}, "structure": {"cell": {"a": 6.914, "b": 11.871, "c": 9.359, "beta": 79.53}, "sites": [["Tl", "4g", 0, 0.1687, 0], ["Br", "4i", 0.1146, 0, 0.1721], ["Br", "4i", 0.3431, 0, 0.4761], ["Br", "8j", 0.1327, 0.3272, 0.1753]], "relaxed_in": "r²SCAN+rVV10", "starting_structure": "a calculated one from the Alexandria database"}, "ground_state": {"method": "r²SCAN+rVV10", "program": "dft", "energy_above_hull_meV_per_atom": 53, "magnetic_order": "none"}, "notes_on_the_results": {"notes": ["Without the coupling, neither edge is a threefold level that lies clear of the other bands, so no split-off energy is given.", "The remaining notes are on the crystal's structure and ground state.", "The crystal's relaxation moved far from the starting structure."]}, "run_times": {"this_property": ["r²SCAN single point, 2 runs (10 atoms): 5 s (24 k-points) and 10 s (96 k-points) on 4 vCPUs (AMD EPYC).", "r²SCAN single point with band energies, 2 runs (10 atoms, 24 k-points): 11 s (bands at 41 k-points) and 14 s (bands at 49 k-points) on 4 vCPUs.", "r²SCAN+SOC single point with band energies (10 atoms, 24 k-points, with a search for the band edges over many further k-points): 16 s on 16 vCPUs (Intel Xeon).", "Together these used 6.9 vCPU-minutes."]}}